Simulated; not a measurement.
{"subject": "Diffusion of one Mo adatom at a close-packed step, with Ag in every second site of its edge, of Mo(110)", "series": ["Mo adatoms at a close-packed step of Mo(110), with a solute in its edge, in which the solute changes"], "substrate": "The cell has Ag₂Mo₇₈ and one adatom, in 10.89 × 11.76 Å at 90°, and is 24.7 Å high. It was cut from the bcc crystal (a = 3.143 Å in r²SCAN+rVV10), with close-packed rows along x, and its lowest 40 atoms are held. The slab is the vicinal (5 4 1) face, whose straight steps have no kinks and lie only four or five rows apart. The added element's arrangement is a chosen model, and wasn't compared with others, such as mixed, clustered or misfitted ones. The clean slab was relaxed in each semilocal method, also from one random shake, which found nothing lower by over 0.02 eV. No other reconstruction was tried, whatever the real face does.", "method": {"r²SCAN+rVV10": "Plane-wave PAW in the DFT code, with a cutoff of 450 eV (the middle of a smooth one), 3 × 3 k-points centred on Γ, Gaussian smearing of 0.15 eV extrapolated to zero, and a dipole correction. Spin is collinear, with a free moment. Each site and saddle is converged to 0.03 eV/Å on DFT's own forces, and each saddle's DFT curvature along its path is negative or nearly zero, unless a doubt says otherwise. Forces had an SCF tolerance of 1e-6 eV an atom, which is looser than the default. Each energy had the default, and the program's search for lower electronic states. In a magnetic slab that search keeps the order of the slab's moments.", "PBEsol": "Converged in the same way at its own lattice constant (-0.4%), with a cutoff of 420 eV. Its points began at r²SCAN+rVV10's, and it had no search of its own for other sites or paths.", "RPBE": "Converged in the same way at its own lattice constant (+1.0%), with a cutoff of 420 eV. Its points began at r²SCAN+rVV10's, and it had no search of its own for other sites or paths.", "search": "The learned potential PET-MAD-S v1.6.0 and then PET-OMAD-S v1.0.0, corrected to this case's 71 r²SCAN+rVV10 points, proposed the structures. From 34 unlike places it found 8 sites and traced 12 paths between sites, and 3 exchanges with one surface atom, of which DFT followed the lowest if it came within about 0.6 eV of the hops. Every energy here is DFT's, but which sites a saddle joins, and the stability of each point in other directions, rest on that corrected potential.", "left_out": "The energies have no zero-point or thermal part, and no spin–orbit coupling. The cell is neutral, and the surface has no defects but those named."}, "known_errors": ["Against 5 measured barriers along steps, r²SCAN+rVV10's median error is 35% (0.27 eV), and against 10 measured Ehrlich–Schwoebel barriers it is 0.15 eV (120% of their mean size), with 0.68 eV the worst. PBEsol's are 39% and 136%, and RPBE's 30% and 98%. Always guessing the median measured value would err by 18% and 0.05 eV (44%), so both miss our marks. It was noticed afterwards that one measured descent probably counts from a trap at the step's brink. Counted so, r²SCAN+rVV10's median error falls to 0.10 eV (85%), which still misses. Real steps have kinks, at which descent can be easier. On flat faces, mostly of metals, r²SCAN+rVV10's barriers have a median error of 26% against 87 measurements, which misses our mark of 20%.", "Against 26 measured adsorption energies of metal atoms, nearly all on metals, r²SCAN+rVV10's median error is 26% (0.53 eV; always guessing the measured median gives 15%), and it binds too strongly in 21. That misses our mark of 10%.", "A harder search from other starts, begun on another potential, was made for 7 random cases of this sort (1 slower one had not ended, and may do worse). It changed none of 27 barriers by over 0.03 eV, and 1 more had a value in only one of the searches. Rearranged structures are only met by chance, and it met one over 0.1 eV below the usual search's lowest in none of those cases.", "In 4 random cases at steps, one more layer with a finer k-mesh and more vacuum changed barriers by a mean of 0.02 eV (4% of their mean size) and at most 0.05 eV, and adsorption energies by a mean of 0.01 eV (1% or less of their mean size) and at most 0.01 eV. It changed one case's Ehrlich–Schwoebel barriers by more, from +0.09 to -0.06 eV by a hop, and from -0.07 to -0.16 by exchange. Wider terraces weren't tried. "], "meanings": "An adsorption energy is from the clean slab and the free atom, and is negative where the atom binds. The terrace's hop runs along the step, between the first and second rows behind the edge's own. A barrier for descending counts from the lowest site at the brink, or from the terrace's if the brink has none. An Ehrlich–Schwoebel barrier is the descent's saddle less that of the terrace's hop. In an exchange the adatom takes the place of an atom of the edge, and pushes it out to the step's foot. Exchange on the terrace and along the foot isn't covered, though on some (100) faces it is the terrace's easier move.", "doubts": ["Some of these results are doubtful; see the notes after them."], "energies_eV": {"barrier for hopping along the step's foot": {"r²SCAN+rVV10": 0.825, "PBEsol": 0.863, "RPBE": 0.796}, "barrier for descending by a hop": {"r²SCAN+rVV10": 1.964, "PBEsol": 2.29, "RPBE": 1.934}, "Ehrlich–Schwoebel barrier, by a hop": {"r²SCAN+rVV10": 1.835, "PBEsol": 2.092, "RPBE": 1.814}, "barrier for descending by exchange": {"r²SCAN+rVV10": 0.421, "PBEsol": 0.413, "RPBE": 0.474}, "Ehrlich–Schwoebel barrier, by exchange": {"r²SCAN+rVV10": 0.292, "PBEsol": 0.215, "RPBE": 0.354}, "energy at the step's foot, from the terrace": {"r²SCAN+rVV10": -0.684, "PBEsol": -0.715, "RPBE": -0.527}, "adsorption energy at the step's foot": {"r²SCAN+rVV10": -5.472, "PBEsol": -6.608, "RPBE": -5.188}, "adsorption energy in the rearranged structure": {"r²SCAN+rVV10": -6.295}}, "agreement_between_methods": ["The barrier for hopping along the step's foot spans 0.067 eV among these 3 methods, or 8% of their mean size.", "The adsorption energy at the step's foot spans 1.420 eV among these 3 methods, or 25% of their mean size.", "Of descent by a hop and descent by exchange, descent by exchange is lower in r²SCAN+rVV10, PBEsol and RPBE.", "They agree on the sign of each energy that more than one of them gives."], "rates_per_second": {"about": "At 25, 100, 250 and 400 °C, for crossing one copy of that saddle from the site that its barrier counts from, by transition-state theory with no tunnelling or recrossing. Every method takes r²SCAN+rVV10's prefactors, which treat the adatom alone, on a held slab, as a quantum harmonic oscillator. The prefactors haven't been checked against measurements, and an error of 0.1 eV in a barrier changes a rate 49-fold at 25 °C and 5.6-fold at 400 °C.", "hopping on the terrace": {"prefactor": "2.0e12, 2.0e12, 2.0e12, 1.9e12 (from vibrations of 1.8, 4.0 and 7.1 THz at the site, and 3.7 and 7.1 THz across the saddle)", "r²SCAN+rVV10": "1.1e1, 2.0e3, 7.5e5, 2.0e7", "PBEsol": "4.4e0, 9.7e2, 4.5e5, 1.4e7", "RPBE": "3.6e1, 5.2e3, 1.5e6, 3.4e7", "fastest_over_slowest": "8.2, 5.4, 3.3, 2.5"}, "hopping along the step's foot": {"prefactor": "2.0e12, 2.0e12, 2.0e12, 2.0e12 (from vibrations of 2.5, 3.4 and 6.4 THz at the site, and 4.1 and 6.7 THz across the saddle)", "r²SCAN+rVV10": "2.2e-2, 1.4e1, 2.2e4, 1.3e6", "PBEsol": "5.1e-3, 4.3e0, 9.6e3, 6.8e5", "RPBE": "6.9e-2, 3.5e1, 4.2e4, 2.2e6", "fastest_over_slowest": "14, 8, 4.4, 3.2"}, "descending by a hop": {"prefactor": "8.3e12, 8.2e12, 8.1e12, 8.0e12 (from vibrations of 2.5, 3.6 and 7.0 THz at the site, and 1.8 and 4.4 THz across the saddle)", "r²SCAN+rVV10": "5.3e-21, 2.4e-14, 9.7e-7, 1.6e-2", "PBEsol": "1.6e-26, 9.7e-19, 7.0e-10, 5.7e-5", "RPBE": "1.7e-20, 6.2e-14, 1.9e-6, 2.7e-2", "fastest_over_slowest": "1.0e6, 6.4e4, 2.7e3, 4.6e2"}, "descending by exchange": {"prefactor": "2.0e12, 2.0e12, 2.0e12, 1.9e12 (assumed to be that for hopping on the terrace, so these rates may be tenfold off or more)", "r²SCAN+rVV10": "1.5e5, 4.0e6, 1.7e8, 1.4e9", "PBEsol": "2.0e5, 5.2e6, 2.0e8, 1.6e9", "RPBE": "1.9e4, 7.8e5, 5.3e7, 5.5e8", "fastest_over_slowest": "11, 6.7, 3.9, 2.9"}}, "sites_and_saddles_in_r²SCAN+rVV10": {"terrace site": {"nearest_neighbours_A": "1 Mo at 2.36, 1 Mo at 2.38, 1 Mo at 2.74", "distance_beyond_the_edge's_row_A": -3.77, "height_over_the_edge's_row_A": 1.95, "most_displaced_atom_of_the_slab": "Mo, by 0.09 Å", "adatom's_Bader_charge_e": -0.13, "adatom's_Hirshfeld_moment_muB": 0.0, "cell's_moment_muB": 1.05, "change_in_the_work_function_eV": -0.31, "atoms_around_the_adatom_A": "Mo 0.00 0.00 0.00; Mo -0.81 -1.62 -1.50; Mo 1.00 0.88 -1.97; Mo -1.75 0.93 -1.89; Mo 1.93 -1.65 -1.47; Mo 0.08 -0.77 -3.86"}, "saddle on the terrace": {"nearest_neighbours_A": "1 Mo at 2.33, 1 Mo at 2.35", "distance_beyond_the_edge's_row_A": -3.67, "height_over_the_edge's_row_A": 1.97, "most_displaced_atom_of_the_slab": "Mo, by 0.16 Å", "adatom's_Bader_charge_e": -0.09, "adatom's_Hirshfeld_moment_muB": 0.01, "cell's_moment_muB": 1.15, "change_in_the_work_function_eV": -0.27, "adatom's_rough_share_of_the_motion_along_the_path": 0.96, "atoms_around_the_adatom_A": "Mo 0.00 0.00 0.00; Mo -0.43 1.07 -2.02; Mo 0.53 -1.67 -1.56; Mo -2.17 -1.41 -1.52; Mo 2.27 0.93 -1.93; Mo 3.20 -1.50 -1.55; Mo -3.15 1.03 -1.98; Mo -1.33 -0.69 -3.87; Mo 1.39 -0.64 -3.87"}, "site at the brink": {"energy_over_the_terrace_site_eV": 0.537, "nearest_neighbours_A": "1 Mo at 2.29, 1 Mo at 2.40, 1 Mo at 2.64", "distance_beyond_the_edge's_row_A": -1.2, "height_over_the_edge's_row_A": 1.87, "most_displaced_atom_of_the_slab": "Mo, by 0.11 Å", "adatom's_Bader_charge_e": -0.04, "adatom's_Hirshfeld_moment_muB": 0.0, "cell's_moment_muB": 1.08, "change_in_the_work_function_eV": -0.23, "atoms_around_the_adatom_A": "Mo 0.00 0.00 0.00; Mo -0.48 -1.61 -1.56; Mo 1.10 0.94 -1.91; Mo -1.62 0.95 -1.86; Ag 2.25 -1.59 -1.09; Ag -3.17 -1.59 -1.12; Mo 0.25 -0.74 -3.80"}, "saddle of the descent by a hop": {"energy_over_the_terrace_site_eV": 2.501, "nearest_neighbours_A": "1 Mo at 2.21", "distance_beyond_the_edge's_row_A": 0.85, "height_over_the_edge's_row_A": 2.03, "most_displaced_atom_of_the_slab": "Ag, by 0.10 Å", "adatom's_Bader_charge_e": 0.2, "adatom's_Hirshfeld_moment_muB": 2.93, "cell's_moment_muB": 3.67, "change_in_the_work_function_eV": -0.34, "adatom's_rough_share_of_the_motion_along_the_path": 0.95, "atoms_around_the_adatom_A": "Mo 0.00 0.00 0.00; Mo -0.51 0.52 -2.09; Ag 2.25 0.33 -1.67; Ag -3.18 0.26 -1.65; Mo 1.06 2.94 -2.51; Mo 1.04 -1.31 -3.80; Mo -1.68 2.94 -2.47"}, "saddle of the descent by exchange": {"energy_over_the_terrace_site_eV": 0.958, "nearest_neighbours_A": "1 Mo at 2.35, 1 Mo at 2.47, 1 Mo at 2.50", "distance_beyond_the_edge's_row_A": -1.04, "height_over_the_edge's_row_A": 1.54, "most_displaced_atom_of_the_slab": "Mo, by 0.68 Å", "adatom's_Bader_charge_e": -0.02, "adatom's_Hirshfeld_moment_muB": 0.01, "cell's_moment_muB": 1.25, "change_in_the_work_function_eV": -0.21, "adatom's_rough_share_of_the_motion_along_the_path": 0.26, "atoms_around_the_adatom_A": "Mo 0.00 0.00 0.00; Mo -0.32 -1.98 -1.21; Mo -1.45 1.16 -1.62; Mo 1.35 1.30 -1.66; Ag 2.40 -1.30 -0.89; Ag -2.93 -1.25 -0.81; Mo 0.40 -0.59 -3.36"}, "site at the step's foot": {"energy_over_the_terrace_site_eV": -0.684, "nearest_neighbours_A": "1 Mo at 2.41, 1 Mo at 2.50, 1 Mo at 2.57", "distance_beyond_the_edge's_row_A": 2.5, "height_over_the_edge's_row_A": -0.04, "most_displaced_atom_of_the_slab": "Mo, by 0.15 Å", "adatom's_Bader_charge_e": -0.1, "adatom's_Hirshfeld_moment_muB": 0.02, "cell's_moment_muB": 1.28, "change_in_the_work_function_eV": -0.11, "atoms_around_the_adatom_A": "Mo 0.00 0.00 0.00; Mo 0.87 0.70 -2.14; Mo -0.79 2.34 -0.35; Mo -0.98 -1.75 -1.61; Mo -1.94 0.73 -2.04; Mo 1.76 -1.83 -1.62; Ag 1.95 2.32 0.03; Mo -0.05 3.21 -2.57; Mo -0.10 -0.96 -4.02; Mo 3.57 0.73 -2.06"}, "saddle along the step's foot": {"energy_over_the_terrace_site_eV": 0.141, "nearest_neighbours_A": "1 Mo at 2.34, 1 Mo at 2.37", "distance_beyond_the_edge's_row_A": 2.77, "height_over_the_edge's_row_A": -0.12, "most_displaced_atom_of_the_slab": "Ag, by 0.14 Å", "adatom's_Bader_charge_e": 0.0, "adatom's_Hirshfeld_moment_muB": 0.0, "cell's_moment_muB": 1.15, "change_in_the_work_function_eV": -0.12, "adatom's_rough_share_of_the_motion_along_the_path": 0.9, "atoms_around_the_adatom_A": "Mo 0.00 0.00 0.00; Mo -0.53 1.02 -2.04; Mo 0.45 -1.63 -1.66; Ag 0.68 2.74 0.10; Mo 2.19 0.99 -1.96; Mo -2.26 -1.48 -1.58; Mo -2.05 2.71 -0.41; Mo 3.16 -1.54 -1.60; Mo -3.25 1.03 -2.03"}, "rearranged structure": {"energy_over_the_terrace_site_eV": -1.507, "nearest_neighbours_A": "1 Mo at 2.53, 1 Mo at 2.58, 1 Mo at 2.60, 1 Mo at 2.66, 1 Mo at 2.67, 1 Ag at 2.88, 1 Mo at 2.99", "distance_beyond_the_edge's_row_A": -0.03, "height_over_the_edge's_row_A": 0.11, "most_displaced_atom_of_the_slab": "Ag, by 2.59 Å, with its neighbours 1 Mo at 2.73, 1 Mo at 2.83, 1 Mo at 2.88, 1 Mo at 3.14, 1 Mo at 3.15, 1 Mo at 3.17 Å", "adatom's_Bader_charge_e": -0.06, "adatom's_Hirshfeld_moment_muB": -0.01, "cell's_moment_muB": 1.0, "change_in_the_work_function_eV": -0.06, "atoms_around_the_adatom_A": "Mo 0.00 0.00 0.00; Mo 0.85 0.74 -2.26; Mo -2.57 -0.05 -0.03; Mo 2.60 -0.03 0.00; Mo -0.89 2.47 -0.42; Mo -0.92 -1.83 -1.71; Ag 0.93 -2.63 0.68; Mo -1.84 0.72 -2.24; Mo 1.81 2.43 -0.41; Mo 1.82 -1.80 -1.76"}}, "clean_surface": {"work_function_eV": {"r²SCAN+rVV10": 4.51, "PBEsol": 4.52, "RPBE": 4.23}, "largest_Hirshfeld_moment_of_an_atom_muB": {"r²SCAN+rVV10": 0.28, "PBEsol": 0.0, "RPBE": 0.0}}, "free_atom": {"moment_muB": {"r²SCAN+rVV10": 6.0, "PBEsol": 6.0, "RPBE": 6.0}}, "notes_on_the_results": {"doubts": ["The search met a structure in which the atom has gone beneath the surface, or displaced or reacted with its atoms, and which is 0.82 eV lower in r²SCAN+rVV10. So any barriers are those of a metastable adatom, and the barrier to that structure, which wasn't calculated, may be lower.", "The clean slab is magnetic in r²SCAN+rVV10 (up to 0.28 μB on an atom), but not in PBEsol and RPBE. That magnetism may be an error of the functional, which its values then carry."]}, "run_times": ["r²SCAN+rVV10 relaxation of a bulk metal in the DFT code (1 atoms): 9 s on 8 vCPUs (AMD EPYC).", "r²SCAN+rVV10 relaxation of a clean slab (80 atoms): 1,880 s on 16 vCPUs (AMD EPYC).", "search for sites and paths on the learned potential PET-MAD-S v1.6.0 (81 atoms): 492 s on 8 vCPUs (AMD EPYC).", "r²SCAN+rVV10 single points that steer the search in the DFT code, 16 runs (81 atoms): 423 to 2,216 s each on 16 vCPUs (AMD EPYC, Intel Xeon).", "search for sites and paths on the learned potential PET-OMAD-S v1.0.0, corrected to the DFT points so far, 4 runs (81 atoms): 267 to 718 s each on 8 vCPUs (AMD EPYC).", "r²SCAN+rVV10 points that settle a minimum, and its search for lower states, in the DFT code, 4 runs (81 atoms): 1,119 to 2,074 s each on 16 vCPUs (AMD EPYC, Intel Xeon).", "r²SCAN+rVV10 points that settle a saddle, and its search for lower states, in the DFT code, 6 runs (81 atoms): 1,344 to 2,261 s each on 16 vCPUs (AMD EPYC, Intel Xeon).", "r²SCAN+rVV10 single point of a clean slab, with the search for lower states, in the DFT code (80 atoms): 1,495 s on 16 vCPUs (AMD EPYC).", "r²SCAN+rVV10 states of a free atom in the DFT code (1 atoms): 25 s on 8 vCPUs (AMD EPYC).", "r²SCAN+rVV10 single points for the adatom's vibrations in the DFT code, 6 runs (81 atoms): 933 to 2,351 s each on 16 vCPUs (AMD EPYC, Intel Xeon).", "PBEsol relaxation of a bulk metal in the DFT code (1 atoms): 7 s on 8 vCPUs (AMD EPYC).", "PBEsol relaxation of a clean slab, 2 runs (80 atoms): 89 to 425 s each on 16 vCPUs (AMD EPYC, Intel Xeon).", "PBEsol single point of a clean slab, with the search for lower states, in the DFT code (80 atoms): 461 s on 16 vCPUs (Intel Xeon).", "PBEsol states of a free atom in the DFT code (1 atoms): 10 s on 8 vCPUs (AMD EPYC).", "PBEsol points that settle a minimum, and its search for lower states, in the DFT code, 3 runs (81 atoms): 358 to 1,046 s each on 16 vCPUs (AMD EPYC, Intel Xeon).", "PBEsol points that settle a saddle, and its search for lower states, in the DFT code, 5 runs (81 atoms): 476 to 809 s each on 16 vCPUs (AMD EPYC, Intel Xeon).", "RPBE relaxation of a bulk metal in the DFT code (1 atoms): 7 s on 8 vCPUs (AMD EPYC).", "RPBE relaxation of a clean slab, 2 runs (80 atoms): 112 to 539 s each on 16 vCPUs (Intel Xeon).", "RPBE single point of a clean slab, with the search for lower states, in the DFT code (80 atoms): 751 s on 16 vCPUs (Intel Xeon).", "RPBE states of a free atom in the DFT code (1 atoms): 9 s on 8 vCPUs (AMD EPYC).", "RPBE points that settle a minimum, and its search for lower states, in the DFT code, 3 runs (81 atoms): 568 to 821 s each on 16 vCPUs (AMD EPYC, Intel Xeon).", "RPBE points that settle a saddle, and its search for lower states, in the DFT code, 5 runs (81 atoms): 759 to 2,388 s each on 16 vCPUs (AMD EPYC, Intel Xeon)."]}